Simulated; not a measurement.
{"formula": "Cs3AsO4", "space_group": "Pnma", "property": "lattice thermal conductivity", "of": {"temperature_K": 300}, "method": {"name": "the phonons' Boltzmann equation with three-phonon, four-phonon and isotope scattering, and wave-like tunnelling between branches, on forces from r²SCAN", "program": "The DFT code, phono3py 4.13 and FourPhonon 1.3, with our own scripts for the force constants", "known_error": "In our tests near 300 K, some in PBEsol, crystals that were too anharmonic for this method or had imaginary modes came out at 0.3 to 4 times the measured value."}, "notes": ["An element's sites are numbered in the order in which the structure lists them.", "Wavevectors q are in the reciprocal axes of the conventional cell.", "The remaining notes are on the crystal's structure and ground state.", "The gap in r²SCAN is typically 20 to 30% too narrow, by our tests."], "caution": "Some of these results are doubtful; see the notes after them.", "structure": {"cell": {"a": 12.536, "b": 9.062, "c": 6.63}, "sites": [["Cs", "4c", 0.0755, 0.25, 0.1423], ["Cs", "8d", 0.1451, 0.0071, 0.6882], ["As", "4c", 0.3871, 0.25, 0.7738], ["O", "4c", 0.2713, 0.25, 0.909], ["O", "4c", 0.4909, 0.25, 0.9404], ["O", "8d", 0.1069, 0.5953, 0.1291]], "relaxed_in": "r²SCAN", "starting_structure": "a measured one from the Crystallography Open Database"}, "values": {"conductivity_W_per_m_K": null}, "ground_state": {"method": "r²SCAN", "program": "dft", "energy_above_hull_meV_per_atom": 0, "magnetic_order": "none"}, "notes_on_the_results": {"notes": ["The conductivity isn't settled, since at 300 K the calculated widths of its phonons are on average 17.2% of their frequencies, counting none as over 100%, and we trust this perturbation theory only up to 8%. Without four-phonon scattering, whose calculated rates are unsure once they are so high, the mean width would be 6.4%. The fitted force constants give no imaginary phonon.", "The solution itself came to 0.46 W/(m K), as a mean over directions. That and the figures below may be far off, and count as no values. In our tests, crystals that were too anharmonic mostly came out at 0.4 to 0.9 times their measured conductivities, but CuI at 4 times. The force constants were fitted to the forces in 46 randomly displaced supercells, with Born charges found by perturbation theory with r²SCAN.", "By direction, the solution came to 0.51 W/(m K) along a, 0.42 along b and 0.45 along c.", "The heat capacity is 1.48 MJ/(m³ K). In displacements as large as classical thermal motion's, the cubic forces are 20% of the harmonic ones. The strongest bonds set that figure, which says little of a loosely held atom. Over all the modes, most of which carry little heat, the phonons' widths are on average 17.2% of their frequencies, and would be 6.4% without four-phonon scattering. Four-phonon collisions make 29% of the scattering of those that carry the heat.", "Half of the heat is carried by phonons below 24 cm⁻¹, and nine tenths below 304, in a spectrum that reaches 814 and whose widest gap runs from 406 to 760. Half is carried by free paths of over 8.0 nm, in modes that hold 0.44% of the heat capacity. Half is carried by phonons that are faster than 1.6 km/s, and half by those that live longer than 4.9 ps. These medians follow whichever modes still carry the heat, so more scattering can raise them.", "By frequency, in steps of 50 cm⁻¹ from zero, the shares of the heat are 79, 7, 3, 0, 0, 0, 5 and 4%, with 1% above 400. By branch, counted from the lowest at each wavevector, the first 6 carry 23, 22, 22, 2, 3 and 1%, and the other 90 together 27%.", "These are the 8 modes with the largest shares of the heat on this mesh of 175 wavevectors, each with its number of equivalent wavevectors, its frequency, speed and lifetime, and their joint share: branch 3 at q = (1/5, 0, 0), ×2, 17 cm⁻¹, 3.1 km/s, 18 ps, 6.2%; branch 3 at q = (1/5, 0, 1/7), ×4, 28 cm⁻¹, 3.0 km/s, 7.5 ps, 6.0%; branch 1 at q = (1/5, 0, 0), ×2, 9 cm⁻¹, 1.7 km/s, 51 ps, 5.5%; branch 2 at q = (0, 0, 1/7), ×2, 12 cm⁻¹, 1.7 km/s, 33 ps, 5.3%; branch 3 at q = (0, 0, 1/7), ×2, 22 cm⁻¹, 2.9 km/s, 6.4 ps, 3.2%; branch 2 at q = (1/5, 1/5, 1/7), ×8, 19 cm⁻¹, 1.6 km/s, 5.5 ps, 2.2%; branch 2 at q = (1/5, 1/5, 0), ×4, 15 cm⁻¹, 1.7 km/s, 8.5 ps, 2.1%; branch 3 at q = (0, 1/5, 0), ×2, 22 cm⁻¹, 2.9 km/s, 4.4 ps, 2.1%. The modes nearest Γ also stand for the longer waves that the mesh misses, so their shares, and those of the lowest frequencies, depend on the mesh. The four-phonon rates are sampled at random, so the lifetime and share of a mode that is scattered mostly that way can be far off.", "It would be 28% higher without four-phonon scattering, the same with one isotope of each element, and the same by relaxation times. Tunnelling between modes gives 51% of it, or 0.24 W/(m K), which is left out of the shares of the heat above. Our own correction for the longest sound waves, which phono3py's mesh samples poorly, gives 9% of the conductivity. In grains of 100 nm, whose walls scatter every phonon, it is 0.43 W/(m K), or 93% as much. That includes 0.24 W/(m K) of tunnelling, which was calculated again with the walls' scattering added to the modes' widths. Of the heat in those grains, tunnelling aside, half is carried below 27 cm⁻¹ and nine tenths below 310, and the lowest three branches carry 61%. With tunnelling, the conductivity within such a grain is 0.46 W/(m K) along a, 0.41 along b and 0.42 along c. Tunnelling isn't calculated again for the mean values without four-phonon scattering and with one isotope of each element, but is held at 0.24 W/(m K).", "By the fitted force constants, the lowest optical mode at Γ is 29 cm⁻¹, with 94% of its kinetic energy on Cs (52% on Cs2 and 42% on Cs1); and the lowest mode of the waves that double the cell, at q = (1/2, 0, 0), is 22 cm⁻¹, moving the atoms mostly along c, with 76% of its kinetic energy on Cs (50% on Cs2 and 26% on Cs1), 13% on As and 11% on O. Under 40 cm⁻¹ the fit can be off by tens of cm⁻¹, and can hide a weak instability. A mode can be low because its atoms are heavy, so these shares needn't show which atom is held most loosely.", "At 300 K its phonons are strongly damped. Heat then also shifts their frequencies, which is left out, and can change the value by a third or more.", "A separate calculation of its harmonic spectrum, by frozen waves, found no imaginary mode at its own wavevectors."]}, "run_times": {"this_property": ["Drawing of randomly displaced supercells: 2 s on 4 vCPUs (AMD EPYC).", "r²SCAN single point, 50 runs: from 9 s (96 atoms, 2 k-points) to 55 s (160 atoms, 4 k-points) on 16 vCPUs (AMD EPYC), summing to 19 min.", "r²SCAN DFPT permittivity and Born charges with their ground state (32 atoms, 12 k-points, further k-points of its own for the field's response): 32 s on 16 vCPUs (AMD EPYC).", "phono3py and FourPhonon, phonon Boltzmann transport with three-phonon scattering and randomly sampled four-phonon processes, after a fit of force constants to given forces (32 atoms, 175 three-phonon q-points): 5.0 min on 16 vCPUs (Intel Xeon).", "Together these used 6.6 vCPU-hours."]}}